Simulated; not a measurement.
{"formula": "ZrO2", "space_group": "Pbca", "property": "infrared spectrum", "method": {"name": "r²SCAN, from the harmonic vibrations at Γ and the Born charges", "program": "dft", "known_error": "In our tests of r²SCAN on 200 measured infrared and Raman lines of 41 crystals, half of the frequencies were within 1.6% and nine in ten within 7%, soft ones worst, but no intensity was compared with a measurement."}, "notes": ["By symmetry, the optical modes are 9Ag + 9B1g + 9B2g + 9B3g, seen in Raman spectra alone; 8B1u + 8B2u + 8B3u, seen in infrared spectra alone; and 9Au, seen in neither.", "Only a few kinds of bond are examined in naming a mode's motion, so it may also stretch others.", "The lines are at their harmonic, transverse frequencies. Stability away from Γ wasn't calculated. Intensities are areas, averaged over directions and for a mole of the formula as it's written. A relative one has the largest as 100, and is null where symmetry forbids the line. Brackets give the direction of the field that is absorbed. Only the main shares of the kinetic energy are given.", "The remaining notes are on the crystal's structure and ground state.", "A crystal with this formula and space group has been made, but this one began from another, predicted structure, and needn't have the same arrangement of atoms.", "The gap in r²SCAN is typically 20 to 30% too narrow, by our tests."], "caution": "Some of these results are doubtful; see the notes after them.", "values": {"infrared_active_lines": 24, "strongest_line_cm-1": 362, "its_intensity_km_per_mol": 849, "total_intensity_km_per_mol": 3802, "highest_polar_longitudinal_frequency_cm-1": 798, "lines": [{"frequency_cm-1": 96, "symmetry": "Ag", "relative_intensity": null, "raman_active": true, "kinetic_energy": "O 52%, Zr 48%"}, {"frequency_cm-1": 103, "symmetry": "B3g", "relative_intensity": null, "raman_active": true, "kinetic_energy": "O 98%"}, {"frequency_cm-1": 107, "symmetry": "Ag", "relative_intensity": null, "raman_active": true, "kinetic_energy": "O 67%, Zr 33%"}, {"frequency_cm-1": 130, "symmetry": "B1g", "relative_intensity": null, "raman_active": true, "kinetic_energy": "Zr 87%"}, {"frequency_cm-1": 132, "symmetry": "B1u (∥ c)", "relative_intensity": 0, "raman_active": false, "kinetic_energy": "Zr 71%, O 29%"}, {"frequency_cm-1": 141, "symmetry": "Au", "relative_intensity": null, "raman_active": false, "kinetic_energy": "Zr 77%, O 23%"}, {"frequency_cm-1": 162, "symmetry": "Au", "relative_intensity": null, "raman_active": false, "kinetic_energy": "Zr 97%"}, {"frequency_cm-1": 165, "symmetry": "B2g", "relative_intensity": null, "raman_active": true, "kinetic_energy": "Zr 99%"}, {"frequency_cm-1": 173, "symmetry": "B3g", "relative_intensity": null, "raman_active": true, "kinetic_energy": "Zr 89%"}, {"frequency_cm-1": 173, "symmetry": "Ag", "relative_intensity": null, "raman_active": true, "kinetic_energy": "Zr 96%"}, {"frequency_cm-1": 181, "symmetry": "B3u (∥ a)", "relative_intensity": 0, "raman_active": false, "kinetic_energy": "Zr 98%"}, {"frequency_cm-1": 187, "symmetry": "B2g", "relative_intensity": null, "raman_active": true, "kinetic_energy": "Zr 97%"}, {"frequency_cm-1": 198, "symmetry": "B1g", "relative_intensity": null, "raman_active": true, "kinetic_energy": "Zr 88%"}, {"frequency_cm-1": 214, "symmetry": "B2u (∥ b)", "relative_intensity": 4, "raman_active": false, "kinetic_energy": "Zr 55%, O 45%"}, {"frequency_cm-1": 215, "symmetry": "B1u (∥ c)", "relative_intensity": 5, "raman_active": false, "kinetic_energy": "O 79%, Zr 21%"}, {"frequency_cm-1": 234, "symmetry": "B2u (∥ b)", "relative_intensity": 3, "raman_active": false, "kinetic_energy": "O 60%, Zr 40%"}, {"frequency_cm-1": 244, "symmetry": "Au", "relative_intensity": null, "raman_active": false, "kinetic_energy": "O 63%, Zr 37%"}, {"frequency_cm-1": 255, "symmetry": "Au", "relative_intensity": null, "raman_active": false, "kinetic_energy": "Zr 83%, O 17%"}, {"frequency_cm-1": 256, "symmetry": "B3u (∥ a)", "relative_intensity": 10, "raman_active": false, "kinetic_energy": "O 94%"}, {"frequency_cm-1": 257, "symmetry": "B2u (∥ b)", "relative_intensity": 2, "raman_active": false, "kinetic_energy": "Zr 66%, O 34%"}, {"frequency_cm-1": 266, "symmetry": "B3g", "relative_intensity": null, "raman_active": true, "kinetic_energy": "Zr 78%, O 22%"}, {"frequency_cm-1": 267, "symmetry": "Ag", "relative_intensity": null, "raman_active": true, "kinetic_energy": "O 93%", "motion": "stretches Zr–O"}, {"frequency_cm-1": 273, "symmetry": "B2g", "relative_intensity": null, "raman_active": true, "kinetic_energy": "Zr 99%"}, {"frequency_cm-1": 289, "symmetry": "B1u (∥ c)", "relative_intensity": 81, "raman_active": false, "kinetic_energy": "O 83%, Zr 17%", "motion": "stretches Zr–O"}, {"frequency_cm-1": 290, "symmetry": "B1g", "relative_intensity": null, "raman_active": true, "kinetic_energy": "O 79%, Zr 21%"}, {"frequency_cm-1": 290, "symmetry": "B3g", "relative_intensity": null, "raman_active": true, "kinetic_energy": "Zr 98%"}, {"frequency_cm-1": 293, "symmetry": "B2u (∥ b)", "relative_intensity": 4, "raman_active": false, "kinetic_energy": "O 75%, Zr 25%"}, {"frequency_cm-1": 303, "symmetry": "B3g", "relative_intensity": null, "raman_active": true, "kinetic_energy": "O 92%", "motion": "stretches Zr–O"}, {"frequency_cm-1": 306, "symmetry": "B3u (∥ a)", "relative_intensity": 52, "raman_active": false, "kinetic_energy": "O 87%", "motion": "stretches Zr–O"}, {"frequency_cm-1": 317, "symmetry": "B1g", "relative_intensity": null, "raman_active": true, "kinetic_energy": "O 64%, Zr 36%"}, {"frequency_cm-1": 320, "symmetry": "B2g", "relative_intensity": null, "raman_active": true, "kinetic_energy": "O 97%"}, {"frequency_cm-1": 325, "symmetry": "B3u (∥ a)", "relative_intensity": 10, "raman_active": false, "kinetic_energy": "Zr 86%"}, {"frequency_cm-1": 337, "symmetry": "B1u (∥ c)", "relative_intensity": 32, "raman_active": false, "kinetic_energy": "O 61%, Zr 39%"}, {"frequency_cm-1": 343, "symmetry": "Ag", "relative_intensity": null, "raman_active": true, "kinetic_energy": "Zr 60%, O 40%"}, {"frequency_cm-1": 353, "symmetry": "B1g", "relative_intensity": null, "raman_active": true, "kinetic_energy": "Zr 63%, O 37%"}, {"frequency_cm-1": 358, "symmetry": "B1u (∥ c)", "relative_intensity": 2, "raman_active": false, "kinetic_energy": "Zr 70%, O 30%"}, {"frequency_cm-1": 360, "symmetry": "Ag", "relative_intensity": null, "raman_active": true, "kinetic_energy": "O 85%", "motion": "stretches Zr–O"}, {"frequency_cm-1": 362, "symmetry": "B2u (∥ b)", "relative_intensity": 100, "raman_active": false, "kinetic_energy": "O 80%, Zr 20%", "motion": "stretches Zr–O"}, {"frequency_cm-1": 365, "symmetry": "B3u (∥ a)", "relative_intensity": 50, "raman_active": false, "kinetic_energy": "O 82%, Zr 18%", "motion": "stretches Zr–O"}, {"frequency_cm-1": 375, "symmetry": "Au", "relative_intensity": null, "raman_active": false, "kinetic_energy": "O 98%", "motion": "stretches Zr–O"}, {"frequency_cm-1": 377, "symmetry": "B2g", "relative_intensity": null, "raman_active": true, "kinetic_energy": "O 100%"}, {"frequency_cm-1": 386, "symmetry": "Ag", "relative_intensity": null, "raman_active": true, "kinetic_energy": "O 60%, Zr 40%"}, {"frequency_cm-1": 408, "symmetry": "B1g", "relative_intensity": null, "raman_active": true, "kinetic_energy": "O 97%"}, {"frequency_cm-1": 434, "symmetry": "B2u (∥ b)", "relative_intensity": 0, "raman_active": false, "kinetic_energy": "O 97%", "motion": "stretches Zr–O"}, {"frequency_cm-1": 445, "symmetry": "B2u (∥ b)", "relative_intensity": 12, "raman_active": false, "kinetic_energy": "O 95%"}, {"frequency_cm-1": 451, "symmetry": "B3g", "relative_intensity": null, "raman_active": true, "kinetic_energy": "O 96%", "motion": "stretches Zr–O"}, {"frequency_cm-1": 479, "symmetry": "B1u (∥ c)", "relative_intensity": 21, "raman_active": false, "kinetic_energy": "O 93%", "motion": "stretches Zr–O"}, {"frequency_cm-1": 482, "symmetry": "Ag", "relative_intensity": null, "raman_active": true, "kinetic_energy": "O 100%", "motion": "stretches Zr–O"}, {"frequency_cm-1": 485, "symmetry": "B3u (∥ a)", "relative_intensity": 25, "raman_active": false, "kinetic_energy": "O 97%", "motion": "stretches Zr–O"}, {"frequency_cm-1": 493, "symmetry": "Au", "relative_intensity": null, "raman_active": false, "kinetic_energy": "O 98%", "motion": "stretches Zr–O"}, {"frequency_cm-1": 506, "symmetry": "B1g", "relative_intensity": null, "raman_active": true, "kinetic_energy": "O 100%", "motion": "stretches Zr–O"}, {"frequency_cm-1": 511, "symmetry": "B2g", "relative_intensity": null, "raman_active": true, "kinetic_energy": "O 100%", "motion": "stretches Zr–O"}, {"frequency_cm-1": 525, "symmetry": "Au", "relative_intensity": null, "raman_active": false, "kinetic_energy": "O 99%", "motion": "stretches Zr–O"}, {"frequency_cm-1": 527, "symmetry": "B2g", "relative_intensity": null, "raman_active": true, "kinetic_energy": "O 100%", "motion": "stretches Zr–O"}, {"frequency_cm-1": 537, "symmetry": "B3g", "relative_intensity": null, "raman_active": true, "kinetic_energy": "O 100%", "motion": "stretches Zr–O"}, {"frequency_cm-1": 545, "symmetry": "B1u (∥ c)", "relative_intensity": 1, "raman_active": false, "kinetic_energy": "O 99%", "motion": "stretches Zr–O"}, {"frequency_cm-1": 552, "symmetry": "Au", "relative_intensity": null, "raman_active": false, "kinetic_energy": "O 99%", "motion": "stretches Zr–O"}, {"frequency_cm-1": 557, "symmetry": "B1g", "relative_intensity": null, "raman_active": true, "kinetic_energy": "O 99%", "motion": "stretches Zr–O"}, {"frequency_cm-1": 570, "symmetry": "B3u (∥ a)", "relative_intensity": 12, "raman_active": false, "kinetic_energy": "O 99%", "motion": "stretches Zr–O"}, {"frequency_cm-1": 593, "symmetry": "B2g", "relative_intensity": null, "raman_active": true, "kinetic_energy": "O 100%", "motion": "stretches Zr–O"}, {"frequency_cm-1": 598, "symmetry": "B3g", "relative_intensity": null, "raman_active": true, "kinetic_energy": "O 89%", "motion": "stretches Zr–O"}, {"frequency_cm-1": 612, "symmetry": "Ag", "relative_intensity": null, "raman_active": true, "kinetic_energy": "O 99%", "motion": "stretches Zr–O"}, {"frequency_cm-1": 633, "symmetry": "B3g", "relative_intensity": null, "raman_active": true, "kinetic_energy": "O 92%", "motion": "stretches Zr–O"}, {"frequency_cm-1": 645, "symmetry": "B3u (∥ a)", "relative_intensity": 0, "raman_active": false, "kinetic_energy": "O 99%", "motion": "stretches Zr–O"}, {"frequency_cm-1": 648, "symmetry": "Au", "relative_intensity": null, "raman_active": false, "kinetic_energy": "O 99%", "motion": "stretches Zr–O"}, {"frequency_cm-1": 711, "symmetry": "B1u (∥ c)", "relative_intensity": 18, "raman_active": false, "kinetic_energy": "O 99%", "motion": "stretches Zr–O"}, {"frequency_cm-1": 744, "symmetry": "B2g", "relative_intensity": null, "raman_active": true, "kinetic_energy": "O 99%", "motion": "stretches Zr–O"}, {"frequency_cm-1": 756, "symmetry": "B1g", "relative_intensity": null, "raman_active": true, "kinetic_energy": "O 99%", "motion": "stretches Zr–O"}, {"frequency_cm-1": 793, "symmetry": "B2u (∥ b)", "relative_intensity": 1, "raman_active": false, "kinetic_energy": "O 89%", "motion": "stretches Zr–O"}]}, "measured": ["Measured on ZrO2 (fluorite, Fm-3m): zone-centre LO phonon 680 cm⁻¹."], "structure": {"cell": {"a": 5.206, "b": 5.327, "c": 10.224}, "sites": [["Zr", "8c", 0.0413, 0.1583, 0.1381], ["O", "8c", 0.1721, 0.6636, 0.5322], ["O", "8c", 0.2481, 0.5877, 0.7751]], "relaxed_in": "r²SCAN", "starting_structure": "a calculated one from the Alexandria database"}, "ground_state": {"method": "r²SCAN", "program": "dft", "energy_above_hull_meV_per_atom": 9, "magnetic_order": "none"}, "notes_on_the_results": {"notes": ["The second strongest line, at 289 cm⁻¹, is 81% as strong as the strongest, so a small error could make them change places.", "The Born charges, as means over directions and each element's atoms, are 5.33 for Zr and −2.66 for O. A line's dipole needn't follow from the mean Born charges, since their principal values run from −4.18 to −1.21 for O.", "The remaining notes are on the crystal's structure and ground state.", "The crystal lies 9 meV per atom above another structure of this formula, a measured one (COD 2300296) in space group P2_1/c."]}, "run_times": {"this_property": ["r²SCAN DFPT Γ-point phonons, permittivity and Born charges with their ground state (24 atoms, 36 k-points, further k-points of its own for the field's response): 42 s on 16 vCPUs (AMD EPYC)."]}}